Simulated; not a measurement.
{"formula": "Ca2AgGa", "space_group": "Fm-3m", "property": "relaxed structure and formation energy", "method": {"name": "r²SCAN", "program": "dft", "known_error": "On alloys and other crystals with few anions or none in our tests, it missed measured formation enthalpies by 0.05 eV per atom and volumes by 1.5% on average. Its competing phases and elements may have used any of our builds. Put on one zero, their energies agreed within 0.13 meV per atom in nine of ten, but about one magnetic run in fifty ended in another state."}, "notes": ["A learned potential took the relaxation's first steps, and DFT finished it. No distortion of lower symmetry was looked for, except any that an order of spins or orbitals brings, so the crystal may be unstable against one.", "The hull is built from a list of measured and predicted phases of these elements, in the same method. Most of those were relaxed by a learned potential and then loosely by DFT, which in a few left the potential's cell as it was.", "In our tests the cohesive energies of 22 transition metals missed by 0.4 eV per atom on average, and a compound carries its elements' errors in proportion.", "The states at the Fermi level are averaged over about 0.1 eV.", "The formation energy is relative to fcc Ca, fcc Ag and α-Ga."], "structure": {"cell": {"a": 7.335}, "sites": [["Ca", "8c", 0.25, 0.25, 0.25], ["Ag", "4a", 0, 0, 0], ["Ga", "4b", 0.5, 0.5, 0.5]], "relaxed_in": "r²SCAN", "before_relaxation": {"source": "a calculated one from the Alexandria database", "space_group": "Fm-3m", "cell": {"a": 7.387}, "sites": [["Ca", "8c", 0.25, 0.25, 0.25], ["Ag", "4a", 0, 0, 0], ["Ga", "4b", 0.5, 0.5, 0.5]]}}, "values": {"formation_energy_eV_per_atom": -0.375, "energy_above_hull_meV_per_atom": 46, "cohesive_energy_eV_per_atom": 2.84, "band_gap_eV": 0.0, "states_at_fermi_level_per_eV_per_atom": 0.6, "unenhanced_sommerfeld_coefficient_mJ_per_K2_per_mol_of_atoms": 1.41, "density_g_per_cm3": 4.34, "volume_Å3_per_atom": 24.66, "magnetic_order": "none", "dimensions_of_bonding": 3, "is_polar": false, "nearest_neighbours_Å": {"Ca–Ag": 3.18, "Ca–Ga": 3.18}, "neighbours": {"Ca": "4 Ga at 3.18 Å, 4 Ag at 3.18 Å and 6 Ca at 3.67 Å", "Ag": "8 Ca at 3.18 Å [cube]", "Ga": "8 Ca at 3.18 Å [cube]"}, "shortest_distances_of_other_pairs_Å": {"Ag–Ga": 3.67}, "lowest_mixture_of_other_formulas": [{"formula": "Ca8Ga7", "space_group": "P2_13", "share_of_atoms": 0.469, "formation_energy_eV_per_atom": -0.519, "structure_is_by_analogy": true}, {"formula": "CaAg", "space_group": "Cmcm", "share_of_atoms": 0.438, "formation_energy_eV_per_atom": -0.306, "structure_is_from": "the Materials Project"}, {"formula": "CaAgGa", "space_group": "Imm2", "share_of_atoms": 0.094, "formation_energy_eV_per_atom": -0.464, "structure_is_by_analogy": true}], "energy_above_that_mixture_meV_per_atom": 46}, "notes_on_the_results": {"notes": ["Another structure of this formula, one from the Materials Project in space group Amm2, lies 3 meV per atom above the crystal, which counts as a tie, and its volume is about 8% larger.", "No lower state came from starting with parallel or opposed spins."]}, "run_times": {"relaxation_and_ground_state": ["The learned potential PET-MAD, first guess at the structure, which DFT may not use (4 atoms): 12 s on 4 vCPUs (AMD EPYC).", "r²SCAN single point, 8 runs: from 4 s (4 atoms, 8×8×8 k-mesh, light settings) to 15 s (8 atoms, 216 k-points, spin-polarised, light settings) on 4 vCPUs (Intel Xeon), summing to 66 s.", "r²SCAN relaxation, 2 runs (4 atoms, 4 steps): 7 s (7×7×7 k-mesh) and 14 s (13×13×13 k-mesh) on 4 vCPUs (Intel Xeon).", "r²SCAN single point with band energies (4 atoms, 432 k-points, bands at 96 k-points): 21 s on 4 vCPUs (Intel Xeon).", "Together these used 8.0 vCPU-minutes."]}}